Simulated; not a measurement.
{"formula": "Zn2Sn2AsP3", "space_group": "C2", "property": "surface energy and band edges", "of": {"face": "(1 1 0)", "terminations": ["half a plane of Zn, with As at 0.51 Å beneath it as cut", "half a plane of Zn, with P at 0.62 Å beneath it as cut"]}, "method": {"name": "r²SCAN on a slab, with HSE06 for the band edges that are marked so", "program": "dft", "known_error": "In our tests on ten faces, ionisation energies were on average 0.4 eV off in HSE06 and 0.8 in r²SCAN, and up to 1.1 and 1.7 too low (MgO), and seven faces' affinities 0.3 and 0.4 eV off on average, and up to 0.9 and 1.2; the surface energy is untested."}, "notes": ["The band edges given are the crystal's own.", "The surface stress is rough: in our test on one face of a metal, it went from 0.8 to 1.9 N/m with the mesh and the thickness.", "The cut leaves half of one plane on each side, and a face that ends in a whole plane can have very different values.", "The slab's two sides differ, so its energy and stress are their means, and any pair of numbers is in the order of the terminations.", "The slab is bare and stoichiometric. A learned potential (PET-OMat) chose its cut and starting positions, from which r²SCAN relaxed it, with its middle held. A reconstruction may have been missed.", "The values leave out spin–orbit coupling."], "caution": "Some of these results are doubtful; see the notes after them.", "structure": {"cell": {"a": 12.781, "b": 5.695, "c": 5.71, "beta": 116.55}, "sites": [["Zn", "4c", 0.1293, 0, 0.8695], ["Sn", "4c", 0.1256, 0.512, 0.379], ["As", "2a", 0, 0.229, 0], ["P", "2b", 0, 0.7797, 0.5], ["P", "4c", 0.2501, 0.2582, 0.7693]], "relaxed_in": "r²SCAN", "starting_structure": "a calculated one from the Open Quantum Materials Database", "slab": {"atoms": 64, "thickness_A": 20.4, "surface_cell": {"a": 7.0, "b": 10.68, "gamma": 102.6}}}, "values": {"mean_surface_energy_J_per_m2": 0.89, "ionisation_energy_eV": [4.84, 5.16], "electron_affinity_eV": [3.84, 4.16], "ionisation_energy_hse06_eV": [5.06, 5.29], "electron_affinity_hse06_eV": [3.66, 3.89], "work_function_eV": [4.7, 5.02], "mean_tensile_surface_stress_averaged_over_directions_N_per_m": 0.7, "outer_atoms_move_out_from_slab_middle_A": [{"Zn": -0.93}, {"Zn": -0.86}]}, "ground_state": {"method": "r²SCAN", "program": "dft", "energy_above_hull_meV_per_atom": 3, "magnetic_order": "none"}, "notes_on_the_results": {"notes": ["Relaxing forms new As–P bonds of 2.27 Å.", "It moves As atoms by up to 1.4 Å, so the values are of a face that has rearranged, and may no longer end as it was cut.", "The slab has no gap, because its faces have states of their own or charge passes between them. Moments or a larger reconstruction could open a gap and lower the energy.", "HSE06 was run on a mesh that is coarse for a slab with no gap, so its band edges are less sure.", "The cut breaks 4.1 Zn–As (2.47 Å), 4.1 Zn–P (2.37 to 2.38 Å) and 2.7 Sn–P (2.53 Å) bonds per nm², for the two new faces together.", "Another cut of this face, which the learned potential puts about as low or lower, wasn't calculated to the end or failed a check.", "The remaining notes are on the crystal's structure and ground state.", "At its size, the gap in r²SCAN is typically 20 to 40% too narrow, by our tests, and can be under half the real one."]}, "run_times": {"this_property": ["The learned potential PET-OMat, first guess at the structure, which DFT may not use (8 atoms): 9 s on 4 vCPUs (Intel Xeon).", "The learned potential PET-OMat, screening and relaxations of candidate slabs, 4 runs (at most 128 atoms): from 48 s (1 face) to 3.5 min (15 faces) on 16 vCPUs (Intel Xeon), summing to 6.0 min.", "r²SCAN single point, 32 runs: from 14 s (16 atoms, 105 k-points) to 6.4 min (64 atoms, 48 k-points, cell with vacuum) on 16 vCPUs (AMD EPYC), summing to 49 min.", "r²SCAN single point, 3 runs: from 13 s (8 atoms, 175 k-points) to 54 s (16 atoms, 90 k-points) on 4 vCPUs (AMD EPYC), summing to 87 s.", "r²SCAN relaxation in a fixed cell, 12 runs (cell with vacuum): from 53 s (48 atoms, 8 k-points, 5 steps) to 5.2 min (64 atoms, 24 k-points, 7 steps) on 16 vCPUs (AMD EPYC), summing to 27 min.", "HSE06 single point with band energies (8 atoms, 75 k-points, bands at 3 k-points): 26 s on 16 vCPUs (Intel Xeon).", "r²SCAN single point with band energies, 2 runs (8 atoms, bands at 1 k-point): 11 s (75 k-points) and 14 s (5×5×5 k-mesh) on 4 vCPUs (AMD EPYC).", "r²SCAN single point with band energies, 3 runs (64 atoms, 15 k-points, cell with vacuum): from 1.9 min (bands at 18 k-points) to 2.8 min (bands at 22 k-points) on 16 vCPUs (AMD EPYC), summing to 6.9 min.", "HSE06 single point, 5 runs (48 atoms, 6 k-points, cell with vacuum): 39 min to 2.4 h each on 16 vCPUs (AMD EPYC), summing to 7.0 h.", "Together these used 136 vCPU-hours.", "These runs were for 7 cuts of its faces together."]}}